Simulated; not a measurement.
{"formula": "Ba3FeO5", "space_group": "Fmmm", "property": "magnetic ground state among collinear orders", "method": {"name": "r²SCAN+U (U = 2.5 eV on Fe)", "program": "dft", "known_error": "On oxides and halides with a U in our tests, it told rightly whether a magnet has a net moment or is an antiferromagnet in 158 of 184, missed measured ordered moments by 0.3 μB on average, and gave an order to 10 of 11 that really have none. Its competing phases and elements may have used any of our builds. Put on one zero, their energies agreed within 0.13 meV per atom in nine of ten, but about one magnetic run in fifty ended in another state."}, "notes": ["The moments are spins alone, and a site's is that within a sphere whose radius is about 0.4 of its atom's shortest bond.", "A label such as O1 counts that element's sites, in the structure's order.", "The polarisation is averaged over about 0.1 eV.", "Another structure of this formula, one from our own calculations in space group I422, lies 19 meV per atom below the crystal.", "With a U, an order of the d orbitals can distort a crystal far more than it really does."], "caution": "Some of these results are doubtful; see the notes after them.", "structure": {"cell": {"a": 10.134, "b": 10.386, "c": 11.83}, "sites": [["Ba", "8f", 0.25, 0.25, 0.25], ["Ba", "8g", 0.1745, 0, 0], ["Ba", "8h", 0, 0.3221, 0], ["Fe", "8i", 0, 0, 0.2507], ["O", "8e", 0.25, 0.25, 0], ["O", "16m", 0, 0.1368, 0.1526], ["O", "16n", 0.1351, 0, 0.3463]], "relaxed_in": "r²SCAN+U (U = 2.5 eV on Fe)", "starting_structure": "a calculated one from the Alexandria database"}, "values": {"magnetic_order": "ferromagnetic", "kind_of_order_is_decided_in_this_method": false, "net_moment_μB_per_formula_unit": 4.0, "magnetisation_T": 0.3, "site_moments_μB": {"Fe": 3.16, "O1": -0.1, "O3": 0.04, "O2": 0.16}, "spin_polarisation_at_fermi_level_percent": 100, "whole_band_gap_of_the_insulating_spin_eV": 2.42, "list_of_orders": [{"order": "parallel spins", "energy_meV_per_magnetic_atom": 0}, {"order": "spins opposed in all of the Fe–Fe pairs at 5.07 Å, none at 5.19 Å and all at 5.90 Å", "energy_meV_per_magnetic_atom": 1.5}, {"order": "spins opposed in none of the Fe–Fe pairs at 5.07 Å, all at 5.19 Å and none at 5.90 Å", "energy_meV_per_magnetic_atom": 2.0}, {"order": "spins opposed in all of the Fe–Fe pairs at 5.07 Å, all at 5.19 Å and all at 5.90 Å", "energy_meV_per_magnetic_atom": 2.7}]}, "ground_state": {"method": "r²SCAN+U", "program": "dft", "energy_above_hull_meV_per_atom": 26}, "notes_on_the_results": {"notes": ["By their coarse meshes of k-points, the list's energies can be several meV off.", "The crystal's relaxation began in space group I4/mcm with 18 atoms in the primitive cell, and didn't keep that symmetry.", "The magnetic order is undecided, since the lowest states are too close to rank with confidence. One of them has opposed spins and no net moment, and the values are for another.", "This is the lowest state found from 11 collinear starts. The list's distances and energies, per Fe, are from rougher runs with fewer k-points, on the structure relaxed from parallel spins. With the two compared states relaxed and with the full k-points, the best other state lies 0.5 meV per Fe higher. The list leaves out further states, from +3.2 up.", "The electrons with a U may settle in several states, and this is the lowest that a search found in this cell. The orbitals with a U have less symmetry than the starting structure, and the atoms were free to follow.", "It is a half-metal, with its gap in the minority spin.", "The crystal comes out as a metal with its U, which suits insulators: a U favours moments, and an order of charges or orbitals that would open a gap can be missed."]}}